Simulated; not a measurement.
{"formula": "Mg2Pd3O8", "space_group": "C2/m", "property": "lattice thermal conductivity", "of": {"temperature_K": 600}, "method": {"name": "the phonons' Boltzmann equation with three-phonon, four-phonon and isotope scattering, and wave-like tunnelling between branches, on forces from r²SCAN", "program": "The DFT code, phono3py 4.13 and FourPhonon 1.3, with our own scripts for the force constants", "known_error": "In our test of r²SCAN near 300 K on 44 crystals that are bonded in three dimensions, it lay typically 13% above single crystals' measured values and 50% above polycrystals', and one in ten was off by a factor of 2."}, "notes": ["The conductivity is a mean over directions, for the perfect lattice as it is at 0 K, whether or not that survives to this temperature.", "The force constants were fitted to the forces in 108 randomly displaced supercells, with Born charges found by perturbation theory with r²SCAN.", "The strongest bonds set the cubic forces' share, which says little of a loosely held atom.", "The carriers' medians are weighted by the heat that each mode carries, and that of the free path needn't be the product of the other two. These medians follow whichever modes still carry the heat, so more scattering can raise them.", "The carriers' speed along a direction is only its part that way, and the figures that name no direction are of the mean.", "Branches are counted from the lowest at each wavevector.", "The phonons' mesh has 630 wavevectors, and a listed mode's share of the heat is that of all its equivalent wavevectors together. The modes nearest Γ also stand for the longer waves that the mesh misses, so their shares, and those of the lowest frequencies, depend on the mesh.", "Tunnelling between branches is in the conductivity, and is left out of the shares of the heat and of the medians.", "The crystal is taken as perfectly ordered, and any mixing of its elements on one kind of site, as in a solid solution, would usually lower the conductivity, and greatly if their masses differ widely.", "An element's sites are numbered in the order in which the structure lists them.", "Wavevectors q are in the reciprocal axes of the conventional cell.", "The remaining notes are on the crystal's structure and ground state.", "In our tests on compounds of Rh, Ir, Pd, Pt or Au with oxygen or a halogen, the gap in r²SCAN was typically 30 to 50% narrower than HSE06's, which may itself be too wide."], "structure": {"cell": {"a": 9.783, "b": 5.93, "c": 5.168, "beta": 101.35}, "sites": [["Mg", "4i", 0.294, 0, 0.9124], ["Pd", "2a", 0, 0, 0], ["Pd", "4h", 0, 0.252, 0.5], ["O", "4i", 0.1061, 0, 0.3696], ["O", "4i", 0.3928, 0, 0.6151], ["O", "8j", 0.122, 0.228, 0.8628]], "relaxed_in": "r²SCAN", "starting_structure": "a calculated one from the Alexandria database"}, "values": {"conductivity_W_per_m_K": 13, "conductivity_by_axis_W_per_m_K": {"a": 6.4, "b": 16, "c": 17}, "isotopically_pure_conductivity_W_per_m_K": 13, "conductivity_in_100_nm_grains_W_per_m_K": 8.3, "conductivity_by_axis_within_one_100_nm_grain_W_per_m_K": {"a": 3.8, "b": 10, "c": 11}, "frequency_below_which_heat_is_carried_in_100_nm_grains_cm-1": {"50%": 105, "90%": 220}, "percent_of_heat_by_the_lowest_three_branches_in_100_nm_grains": 67, "lattice_thermal_diffusivity_mm2_per_s": 3.9, "isochoric_heat_capacity_MJ_per_m3_K": 3.35, "heat_carriers": {"median_free_path_nm": 45, "median_speed_km_per_s": 3.6, "median_lifetime_ps": 11, "percent_of_heat_capacity_that_carries_half_the_heat": 1.0}, "heat_carriers_along_the_best_direction": {"median_speed_km_per_s": 3.1, "median_lifetime_ps": 11, "percent_of_heat_capacity_that_carries_half_the_heat": 0.59}, "heat_carriers_along_the_worst_direction": {"median_speed_km_per_s": 2.4, "median_lifetime_ps": 18, "percent_of_heat_capacity_that_carries_half_the_heat": 0.24}, "frequency_below_which_heat_is_carried_cm-1": {"50%": 78, "90%": 188}, "percent_of_heat_by_frequency_cm-1": {"0 to 25": 3, "25 to 50": 22, "50 to 75": 22, "75 to 100": 15, "100 to 125": 12, "125 to 150": 6, "150 to 175": 8, "175 to 200": 4, "200 to 225": 2, "225 to 250": 1, "over 250": 5}, "percent_of_heat_by_branch": {"1": 20, "2": 31, "3": 26, "4": 5, "5": 6, "6": 3, "7 to 39": 8}, "modes_that_carry_the_most_heat": [{"branch": 3, "at": "q = (0, 0, 1/9)", "equivalent_wavevectors": 2, "frequency_cm-1": 49, "speed_km_per_s": 6.7, "lifetime_ps": 52, "percent_of_heat": 2.9}, {"branch": 3, "at": "q = (0, 1/7, 0)", "equivalent_wavevectors": 2, "frequency_cm-1": 56, "speed_km_per_s": 6.9, "lifetime_ps": 37, "percent_of_heat": 2.6}, {"branch": 3, "at": "q = (0, 1/7, 1/9)", "equivalent_wavevectors": 4, "frequency_cm-1": 73, "speed_km_per_s": 6.6, "lifetime_ps": 18, "percent_of_heat": 1.9}, {"branch": 2, "at": "q = (0, 1/7, 1/9)", "equivalent_wavevectors": 4, "frequency_cm-1": 41, "speed_km_per_s": 3.8, "lifetime_ps": 52, "percent_of_heat": 1.8}, {"branch": 1, "at": "q = (0, 0, 1/9)", "equivalent_wavevectors": 2, "frequency_cm-1": 23, "speed_km_per_s": 3.6, "lifetime_ps": 110, "percent_of_heat": 1.7}, {"branch": 3, "at": "q = (1/5, 0, 0)", "equivalent_wavevectors": 2, "frequency_cm-1": 41, "speed_km_per_s": 6.0, "lifetime_ps": 41, "percent_of_heat": 1.7}, {"branch": 2, "at": "q = (0, 1/7, 0)", "equivalent_wavevectors": 2, "frequency_cm-1": 29, "speed_km_per_s": 3.7, "lifetime_ps": 82, "percent_of_heat": 1.6}, {"branch": 3, "at": "q = (1/5, 0, −1/9)", "equivalent_wavevectors": 2, "frequency_cm-1": 53, "speed_km_per_s": 6.2, "lifetime_ps": 34, "percent_of_heat": 1.6}], "heat_capacity_weighted_anharmonic_linewidth_percent_of_frequency": 1.9, "cubic_forces_at_classical_thermal_displacements_percent_of_harmonic": 20, "four_phonon_percent_of_heat_carrying_phonons_scattering": 7, "tunnelling_percent_of_conductivity": 3}, "ground_state": {"method": "r²SCAN", "program": "dft", "energy_above_hull_meV_per_atom": 32, "magnetic_order": "none"}, "notes_on_the_results": {"notes": ["The conductivity would be 8% higher without four-phonon scattering, and 1% lower in the relaxation-time approximation.", "Our own correction for the longest sound waves, which phono3py's mesh samples poorly, gives 12% of the conductivity.", "The grains' walls are taken to scatter every phonon. The conductivity in grains includes 0.45 W/(m K) of tunnelling, which was calculated again with the walls' scattering added to the modes' widths. The values by axis within one grain include tunnelling.", "Tunnelling isn't calculated again for the mean values without four-phonon scattering and with one isotope of each element, but is held at 0.45 W/(m K).", "By the fitted force constants, the lowest optical mode at Γ is 183 cm⁻¹, with 58% of its kinetic energy on Pd (41% on Pd1 and 17% on Pd2) and 38% on O (27% on O2); and the lowest mode of the waves that double the cell, at the zone-boundary point q = (1, 0, 0), is 46 cm⁻¹, moving the atoms mostly along c, with 68% of its kinetic energy on Pd (46% on Pd2 and 23% on Pd1) and 24% on O. A mode can be low because its atoms are heavy, so these shares needn't show which atom is held most loosely.", "A separate calculation of its harmonic spectrum, by frozen waves, found no imaginary mode at its own wavevectors."]}, "run_times": {"this_property": ["Drawing of randomly displaced supercells: 2 s on 4 vCPUs (AMD EPYC).", "r²SCAN single point, 108 runs: from 7 s (52 atoms, 9 k-points) to 24 s (65 atoms, 16 k-points) on 16 vCPUs (AMD EPYC), summing to 23 min.", "r²SCAN single point, 4 runs (39 atoms): from 18 s (12 k-points) to 25 s (16 k-points) on 4 vCPUs (AMD EPYC), summing to 86 s.", "r²SCAN DFPT permittivity and Born charges with their ground state (13 atoms, 120 k-points, further k-points of its own for the field's response): 26 s on 16 vCPUs (AMD EPYC).", "phono3py and FourPhonon, phonon Boltzmann transport with three-phonon scattering and randomly sampled four-phonon processes, after a fit of force constants to given forces (13 atoms, 630 three-phonon q-points): 6.4 min on 16 vCPUs (AMD EPYC).", "Together these used 8.1 vCPU-hours."]}}